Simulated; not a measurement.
{"formula": "AgVO3·H2O", "space_group": "Pnma", "property": "point defect", "of": {"defect": "interstitial Ag"}, "method": {"name": "r²SCAN+rVV10 supercell at one k-point, searched from several starting structures in PBEsol, corrected for its size, and set against HSE06's band edges", "program": "VASP 6.6.1, with our DFT code for the band edges and the permittivity, and pydefect 0.10.1 for the correction"}, "notes": ["Charges from +3 to −1 were calculated, in a supercell of 128 atoms whose images lie 9.9 Å apart. There, at one mean-value k-point, away from Γ, VASP relaxed twelve defect structures with PBEsol, and then, with r²SCAN+rVV10, the best at each charge that the defect held. A relaxation stops, often at its first step in the second functional, once it is predicted to gain under 4 meV more in the first or 8 meV in the second, and that gain is counted. One that runs out of steps may have up to 50 meV left. The size correction (after Kumagai and Oba) uses a static permittivity taken as 6.3 to 14.6 by axis. In our DFT code's perturbation theory with r²SCAN a polar vibration is too near zero in frequency to fix the permittivity, and that vibration is taken as real and very soft.", "Where Ag has a partly filled d or f shell, its levels are less sure, since r²SCAN misplaces such a shell.", "The remaining notes are on the crystal's structure and ground state.", "r²SCAN+rVV10 puts Cu's and Ag's filled d levels too high, so such a compound's gap is typically 0.8 to 1.5 eV too narrow, and can close."], "caution": "Some of these results are doubtful; see the notes after them.", "structure": {"cell": {"a": 6.565, "b": 3.69, "c": 15.382}, "sites": [["Ag", "4c", 0.0861, 0.25, 0.0941], ["V", "4c", 0.3804, 0.25, 0.9387], ["O", "4c", 0.0842, 0.25, 0.4685], ["O", "4c", 0.1243, 0.25, 0.9453], ["O", "4c", 0.1995, 0.25, 0.2282], ["O", "4c", 0.4513, 0.25, 0.8372], ["H", "8d", 0.1427, 0.0449, 0.2608]], "relaxed_in": "r²SCAN+rVV10", "starting_structure": "a measured one from the Crystallography Open Database"}, "values": {"host_band_gap_eV": 3.33, "stable_charges": [1, 0], "further_charges_may_be_stable": true, "transition_levels": [{"charges": "+1/0", "above_valence_band_eV": null, "below_conduction_band_eV": null}], "formation_energy_with_fermi_level_at_valence_band_top_eV": {"+1": -1.32, "0": null}, "formation_energy_with_fermi_level_in_mid_gap_eV": 0.34, "growth_for_these_energies": {"favours_the_defect": "most", "chemical_potentials_from_elements_at_0_K_eV": {"Ag": 0.0}, "in_equilibrium_with": ["the phases into which the crystal would decompose, in its place", "elemental Ag"]}, "opposite_growth": {"chemical_potentials_from_elements_at_0_K_eV": {"Ag": -0.02}, "in_equilibrium_with": ["the phases into which the crystal would decompose, in its place", "O₂ gas at 1000 K and 1 bar", "solid AgVO₃ from the Materials Project", "solid Ag₂V₄O₁₁ from the Materials Project"], "adds_to_formation_energy_eV": 0.02}, "unpaired_electrons": {"+1": 0, "0": 1}}, "ground_state": {"method": "r²SCAN+rVV10", "program": "our DFT code", "energy_above_hull_meV_per_atom": 57, "magnetic_order": "none"}, "notes_on_the_results": {"notes": ["Aligned by the mean electrostatic potential, HSE06's valence-band top lies 0.73 eV below r²SCAN+rVV10's, and its conduction-band bottom 0.57 eV above r²SCAN+rVV10's, whose gap is 2.04 eV with the supercell's settings. Unless it is said below, a deep level stays put while those edges move, so its depth changes by that edge's shift.", "It isn't clear whether one of its orbitals shifts with a band edge from r²SCAN to HSE06, which leaves its donor level (between 0.41 and 0.97 eV below the conduction-band bottom) unsettled.", "At a charge of +1, it has 3 O at 2.12 to 2.44 Å and 1 H at 2.49 Å, and one H atom has moved 1.9 Å away from it. At a charge of 0, with one unpaired electron and 53% of the atoms' spin on one V, it has 2 O at 2.08 to 2.17 Å, and one H atom has moved 2.0 Å away from it.", "These energies put the crystal 57 meV per atom above its competing phases of other formulas, so it is taken as level with them, which narrows the chemical potentials' range or fixes them.", "At a charge of 0 the defect can capture a hole from the valence-band top, which frees 2.36 eV. Its luminescence isn't settled, since its level (+1/0) turns on whether one of its orbitals moves with a band edge, which is in doubt, so these numbers are only for information. The atoms then move, by 2.4 amu^½ Å in mass-weighted distance, and give 0.48 eV to phonons, so the emission peaks at 1.88 eV. Of that relaxation, 0.22 eV is the correction for the cell's size, mostly for the ions' polarisation beyond it. The motion and its forces are only those within the cell. By the forces that set off that motion, the phonons' mean energy is 112 meV, and so the Huang–Rhys factor is 4.3. That makes the band 0.54 eV wide at half its height in the cold, and 0.55 eV at 300 K. The two states' parabolas cross 1.9 eV up, which is the classical barrier to capture without light. Any error in HSE06's gap passes into these energies.", "These numbers aren't settled, and are only for information. With the Fermi level at the valence-band top, the formation energy came out at 1.04 eV at a charge of 0. Counted from the valence-band top, the runs put the level (+1/0) at 2.36 eV.", "With the Fermi level at the valence-band top, the formation energy is 5.41 eV at a charge of −1. By these runs that charge is never stable, and in a larger cell the defect may not keep it.", "H₂ and O₂ are taken as no richer than at 1000 K and 1 bar, and all else is at 0 K. With the Fermi level less than 1.32 eV above the valence-band top its energy is below zero, so it would form until it had pushed the Fermi level back. No growth is in equilibrium with so unstable a crystal. Its own atoms' chemical potentials are on average 0.06 eV higher than those that are used, and one element's may be many times that, which would shift the formation energies, but not the levels.", "Each charge's spin was chosen at a k-point that splits degenerate levels, and in PBEsol unless another came close there, so a higher one may be the true one. Only its likeliest places were calculated, so a lower one may have been missed. At a charge of 0 it has pushed one H so far that it may have taken that atom's site, and left that atom as the interstitial. The two may then cost less apart. Only the nearest neighbours are listed, so longer bonds may be left out. In such a compound of V, HSE06's gap may be too wide as well as too narrow, and the levels' depths err with it. The edges' error also passes into the formation energies of charged states, and of those with a shallow or localised carrier.", "The remaining notes are on the crystal's structure and ground state.", "The crystal's relaxation moved far from the starting structure.", "Its volume ends 9% smaller and its cell's a ends 8% shorter than in the measured structure from which it began. The calculation leaves out thermal and zero-point expansion."], "on_the_method": {"known_error": "This sort of defect wasn't checked systematically, but donors' levels deeper than 0.1 eV were 0.4 eV from measured ones on average, and anion vacancies' 0.6 eV; formation energies were 0.5 eV off for Schottky and Frenkel pairs, nearly all in halides, and a like calculation of neutral oxygen vacancies was 0.8 eV off."}}, "run_times": {"this_property": ["Our DFT code, r²SCAN single point (32 atoms, 24 k-points): 12 s on 4 vCPUs (AMD EPYC).", "Our DFT code, r²SCAN single point (32 atoms, 108 k-points): 17 s on 16 vCPUs (AMD EPYC).", "Our DFT code, r²SCAN single point with band energies, 3 runs (32 atoms, 24 k-points): from 10 s (bands at 25 k-points) to 14 s (bands at 36 k-points) on 16 vCPUs (AMD EPYC), summing to 38 s.", "Our DFT code, HSE06 single point with band energies (32 atoms, 24 k-points, bands at 3 k-points): 2.7 min on 16 vCPUs (AMD EPYC).", "Our DFT code, r²SCAN single point with band energies (32 atoms, 64 k-points, bands at 4 k-points): 9 s on 16 vCPUs (AMD EPYC).", "Our DFT code, r²SCAN DFPT Γ-point phonons, permittivity and Born charges with their ground state (32 atoms, 40 k-points, further k-points of its own for the field's response): 76 s on 16 vCPUs (AMD EPYC).", "pydefect, finite-size charge corrections, 13 runs: 2 to 4 s each on 4 vCPUs (AMD EPYC), summing to 34 s.", "Its runs, timed or not, include those on the perfect crystal, and any on an element, but not those behind its hull of competing phases."]}}